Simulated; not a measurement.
{"formula": "Mg3Au4Al7", "space_group": "C2/m", "property": "relaxed structure and formation energy", "method": {"name": "r²SCAN", "program": "our DFT code", "known_error": "On alloys and other crystals with few anions or none in our tests, it missed measured formation enthalpies by 0.05 eV per atom and volumes by 1.5% on average. Its competing phases and elements may have used any of our builds. Put on one zero, their energies agreed within 0.13 meV per atom in nine of ten, but about one magnetic run in fifty ended in another state."}, "notes": ["A learned potential took the relaxation's first steps, and DFT finished it. No distortion of lower symmetry was looked for, except any that an order of spins or orbitals brings, so the crystal may be unstable against one.", "The values with spin–orbit coupling rest on a further run, with no atom moved. All the others leave it out. In our tests on six compounds, our DFT code and VASP differed by 0.01 eV per atom on average in the coupling's effect on the formation energy.", "The hull is built from a list of measured and predicted phases of these elements, in the same method. Most of those were relaxed by a learned potential and then loosely by DFT, which in a few left the potential's cell as it was.", "In our tests the cohesive energies of 22 transition metals missed by 0.4 eV per atom on average, and a compound carries its elements' errors in proportion.", "The states at the Fermi level are averaged over about 0.1 eV.", "A label such as Mg1 counts that element's sites, in the structure's order.", "The formation energy is relative to hcp Mg, fcc Au and fcc Al.", "Our list of phases has no other structure of this formula, so none was compared."], "values": {"formation_energy_eV_per_atom": -0.366, "energy_above_hull_meV_per_atom": 77, "cohesive_energy_eV_per_atom": 3.51, "band_gap_eV": 0.0, "states_at_fermi_level_per_eV_per_atom": 0.27, "unenhanced_sommerfeld_coefficient_mJ_per_K2_per_mol_of_atoms": 0.63, "density_g_per_cm3": 6.98, "volume_Å3_per_atom": 17.83, "magnetic_order": "none", "formation_energy_with_spin_orbit_eV_per_atom": -0.393, "band_gap_with_spin_orbit_eV": 0.0, "states_at_fermi_level_with_spin_orbit_per_eV_per_atom": 0.26, "dimensions_of_bonding": 3, "is_polar": false, "nearest_neighbours_Å": {"Au–Al": 2.51, "Mg–Au": 2.84}, "neighbours": {"Mg1": "6 Au (2 at 2.98 and 4 at 3.14 Å) and 4 Al at 3.29 Å", "Mg2": "4 Au (2 at 2.84 and 2 at 2.95 Å) and 10 Al at 2.98 to 3.19 Å", "Au1": "6 Al at 2.57 to 2.64 Å and 3 Mg (2 at 2.95 and 1 at 2.98 Å)", "Au2": "5 Al (1 at 2.51, 1 at 2.58 and 3 at 2.66 Å) and 4 Mg (2 at 2.84 and 2 at 3.14 Å)", "Al1": "2 Au at 2.64 Å, 6 Al (4 at 2.81 and 2 at 2.87 Å) and 4 Mg at 3.15 Å [cuboctahedron]", "Al2": "3 Au at 2.66 Å, 5 Al (2 at 2.78, 1 at 2.87 and 2 at 2.94 Å) and 3 Mg (1 at 3.01 and 2 at 3.15 Å)", "Al3": "4 Au (1 at 2.51, 2 at 2.57 and 1 at 2.62 Å), 3 Al (1 at 2.92 and 2 at 3.08 Å) and 5 Mg (2 at 3.18, 1 at 3.19 and 2 at 3.29 Å)", "Al4": "3 Au (1 at 2.58 and 2 at 2.63 Å), 5 Al (2 at 2.78, 2 at 2.81 and 1 at 2.92 Å) and 2 Mg at 2.98 and 3.13 Å"}, "shortest_distances_of_other_pairs_Å": {"Au–Au": 3.8, "Mg–Mg": 3.88}, "lowest_mixture_of_other_formulas": [{"formula": "MgAuAl2", "space_group": "Cmcm", "share_of_atoms": 0.571, "formation_energy_eV_per_atom": -0.399, "structure_is_by_analogy": true}, {"formula": "AuAl2", "space_group": "Fm-3m", "share_of_atoms": 0.214, "formation_energy_eV_per_atom": -0.483, "structure_is_from": "the Materials Project"}, {"formula": "MgAuAl", "space_group": "Pnma", "share_of_atoms": 0.214, "formation_energy_eV_per_atom": -0.521, "structure_is_by_analogy": true}], "energy_above_that_mixture_meV_per_atom": 77}, "structure": {"cell": {"a": 14.834, "b": 4.124, "c": 9.746, "beta": 123.13}, "sites": [["Mg", "2a", 0, 0, 0], ["Mg", "4i", 0.3102, 0, 0.3046], ["Au", "4i", 0.1121, 0, 0.8233], ["Au", "4i", 0.3348, 0, 0.7405], ["Al", "2c", 0, 0, 0.5], ["Al", "4i", 0.1654, 0, 0.4322], ["Al", "4i", 0.3227, 0, 0.988], ["Al", "4i", 0.4843, 0, 0.6813]], "relaxed_in": "r²SCAN", "before_relaxation": {"source": "a calculated one from the Alexandria database", "space_group": "C2/m", "cell": {"a": 15.023, "b": 4.128, "c": 9.867, "beta": 123.11}, "sites": [["Mg", "2a", 0, 0, 0], ["Mg", "4i", 0.3093, 0, 0.3031], ["Au", "4i", 0.1128, 0, 0.8225], ["Au", "4i", 0.3365, 0, 0.743], ["Al", "2c", 0, 0, 0.5], ["Al", "4i", 0.1666, 0, 0.4353], ["Al", "4i", 0.3228, 0, 0.9882], ["Al", "4i", 0.4831, 0, 0.6775]]}}, "notes_on_the_results": {"notes": ["No moments survive from a start with parallel spins."]}, "run_times": {"relaxation_and_ground_state": ["The learned potential PET-MAD, first guess at the structure, which DFT may not use (14 atoms): 24 s on 4 vCPUs (AMD EPYC).", "Our DFT code, r²SCAN single point, 2 runs (14 atoms): 13 s (48 k-points, spin-polarised) and 17 s (135 k-points, light settings) on 4 vCPUs (AMD EPYC).", "Our DFT code, r²SCAN single point, 2 runs (14 atoms): 8 s (135 k-points, spin-polarised, light settings) and 10 s (375 k-points) on 16 vCPUs (AMD EPYC).", "Our DFT code, r²SCAN relaxation, 2 runs (14 atoms): 15 s (160 k-points, 7 steps) and 17 s (375 k-points, 5 steps) on 16 vCPUs.", "Our DFT code, r²SCAN single point with band energies (14 atoms, 200 k-points, bands at 270 k-points): 9 s on 16 vCPUs (AMD EPYC).", "Our DFT code, r²SCAN single point with density of states (14 atoms, 81 k-points, 648-point k-mesh for the density of states): 11 s on 16 vCPUs (AMD EPYC).", "Our DFT code, r²SCAN+SOC single point with density of states (14 atoms, 81 k-points, 648-point k-mesh for the density of states): 35 s on 16 vCPUs (AMD EPYC).", "Together these used 32 vCPU-minutes."]}}